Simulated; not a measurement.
{"material": "amorphous B₁O₁.₂₉N₀.₁₄ on 4H-SiC", "family": "amorphous insulators on GaN and silicon carbide", "design": {"channel": "4H-SiC", "host": "B", "guest": null, "share": 0.3, "nitrogen": 0.1}, "what": "one cell of amorphous B₁O₁.₂₉N₀.₁₄", "formula": "B56N8O72", "method": "Quenched from the melt with the learned potential PET-MAD, which also gave the vibrations, and relaxed with its cell in r²SCAN (our DFT code). The gap with vibrations is from one snapshot, so its difference from the gap at rest is noisy. A gap is at Γ. It passes over one filled level for every 20 anions, and up to as many empty ones that are spread over fewer than ten atoms. The optical permittivity is from r²SCAN in VASP.", "check_against_measurements": {"summary": "Barriers for holes were compared with 18 photoemission values from three groups, mostly of simple oxides on GaN. A change of insulator within one group's values was 0.63 eV off, against 1.03 eV for predicting no change, but among the metal oxides alone it was hardly better than predicting no change. Barriers for electrons failed the same check (1.6 eV off, no better than no change), and oxynitrides, the interface's own dipole and the other properties are unchecked.", "properties": {"barrier for holes": {"bar": "missed, with an error in a change of 0.63 eV, where 0.5 was allowed and predicting no change gives 1.03", "least_change_taken_as_resolved": "0.65 eV"}}, "failed": {"barrier for electrons": "an error in a change of 1.63 eV, against a bar of 0.50 and 1.60 for predicting no change"}}, "known_limit": "Against 12 measured cases on GaN and SiC, ten of this method's conduction edges were within about 0.8 eV, as often high as low. MgO's was about 3 eV too low, and that of an oxide of Al and Ti 1.5 eV too high. So a change in the barrier for electrons between insulators was no better than predicting none.", "caveats": ["By our own rule, a cell is partly crystallised if its cations' strongest Bragg peak is over half a perfect crystal's. Glassy ones have 0.15 to 0.4 of it, and some lie between.", "The hybrid's gaps of these glasses can miss those of real films by about 2 eV either way. Silica's is 9.9 eV against a measured 8.9 (Afanas'ev and Stesmans, 2000), and MgO's barriers on GaN are 2.3 eV for holes and 0.1 for electrons, against a measured 1.2 and 2.8 (Supardan and colleagues, 2019)."], "quench_ps": 13.8, "partly_crystallised": false, "density_g_cm3": 1.62, "optical_permittivity_zz": 2.072, "gap_ev": {"r2scan": 5.966, "hse06": 6.92, "dielectric_dependent_pbe0": 9.812, "dielectric_dependent_pbe0_with_vibrations": 9.77}, "cations": {"B": {"anions_around": 3.0, "median_bond_angstrom": 1.369}}, "largest_force_left_ev_angstrom": 0.032, "structure_from_learned_potential": {"lattice_angstrom": [[12.372, 0.0, 0.0], [0.0, 12.372, 0.0], [0.0, 0.0, 12.372]], "sites_fractional": [["O", 0.7445, 0.7493, 0.0283], ["O", 0.0219, 0.9029, 0.364], ["B", 0.7018, 0.0881, 0.8596], ["O", 0.7719, 0.6419, 0.1844], ["O", 0.4458, 0.2647, 0.4405], ["B", 0.1466, 0.2337, 0.1955], ["O", 0.2884, 0.5974, 0.8257], ["B", 0.4397, 0.3116, 0.7283], ["B", 0.8038, 0.2783, 0.2902], ["O", 0.3401, 0.0386, 0.4536], ["N", 0.1076, 0.5495, 0.7625], ["B", 0.7413, 0.8441, 0.6484], ["B", 0.8767, 0.797, 0.5021], ["B", 0.0056, 0.1897, 0.3126], ["O", 0.4949, 0.1477, 0.9684], ["O", 0.6572, 0.1484, 0.0704], ["B", 0.0546, 0.1494, 0.027], ["B", 0.6019, 0.912, 0.4981], ["O", 0.9765, 0.7543, 0.4734], ["B", 0.9025, 0.0826, 0.9153], ["N", 0.8413, 0.6265, 0.7344], ["O", 0.5906, 0.442, 0.848], ["B", 0.9856, 0.8968, 0.9494], ["O", 0.3308, 0.3974, 0.516], ["B", 0.5297, 0.1869, 0.8703], ["O", 0.9468, 0.5514, 0.8888], ["O", 0.564, 0.8227, 0.8344], ["N", 0.8227, 0.5342, 0.552], ["O", 0.8046, 0.927, 0.0774], ["B", 0.7284, 0.611, 0.281], ["O", 0.2797, 0.9649, 0.9864], ["O", 0.1088, 0.8921, 0.6747], ["O", 0.9861, 0.4684, 0.6342], ["B", 0.7838, 0.5544, 0.6624], ["O", 0.3899, 0.7523, 0.8778], ["O", 0.4863, 0.2181, 0.2594], ["B", 0.754, 0.5648, 0.4646], ["B", 0.1832, 0.4533, 0.0046], ["B", 0.7046, 0.6827, 0.1058], ["B", 0.4028, 0.6379, 0.5099], ["O", 0.7011, 0.4926, 0.7019], ["B", 0.0383, 0.7979, 0.393], ["O", 0.215, 0.5407, 0.0694], ["B", 0.1954, 0.9273, 0.6156], ["B", 0.3857, 0.6487, 0.8415], ["O", 0.4773, 0.5897, 0.8289], ["B", 0.8534, 0.5705, 0.8373], ["B", 0.8907, 0.3564, 0.3866], ["B", 0.6505, 0.8901, 0.8224], ["O", 0.4575, 0.9004, 0.9742], ["B", 0.7182, 0.1459, 0.1627], ["O", 0.2435, 0.7935, 0.4632], ["B", 0.4952, 0.4827, 0.8081], ["B", 0.5537, 0.6003, 0.1919], ["B", 0.1378, 0.7833, 0.0164], ["O", 0.734, 0.8547, 0.7579], ["B", 0.8213, 0.8279, 0.0279], ["O", 0.7377, 0.2425, 0.2125], ["O", 0.2987, 0.7692, 0.281], ["O", 0.7496, 0.8665, 0.2489], ["O", 0.1836, 0.7321, 0.7424], ["O", 0.1156, 0.7386, 0.3391], ["O", 0.6453, 0.5771, 0.4847], ["O", 0.7964, 0.5932, 0.3662], ["O", 0.954, 0.1557, 0.9814], ["N", 0.6121, 0.6005, 0.2938], ["B", 0.4363, 0.438, 0.2004], ["B", 0.1826, 0.643, 0.0542], ["B", 0.3641, 0.9118, 0.0323], ["B", 0.4726, 0.8253, 0.8954], ["O", 0.9933, 0.0797, 0.3173], ["O", 0.7525, 0.0536, 0.2112], ["B", 0.0496, 0.5249, 0.8626], ["B", 0.4015, 0.3151, 0.5289], ["O", 0.9926, 0.7517, 0.7352], ["O", 0.4631, 0.5417, 0.1732], ["O", 0.5974, 0.655, 0.1054], ["O", 0.1077, 0.2329, 0.2982], ["O", 0.662, 0.8925, 0.5881], ["O", 0.1712, 0.4698, 0.5905], ["B", 0.4862, 0.1084, 0.2467], ["O", 0.808, 0.1141, 0.8693], ["N", 0.8367, 0.7863, 0.6099], ["O", 0.5081, 0.9698, 0.5074], ["O", 0.9151, 0.8137, 0.9727], ["B", 0.2213, 0.7643, 0.3585], ["B", 0.4594, 0.2934, 0.3352], ["B", 0.5493, 0.1229, 0.0599], ["B", 0.2935, 0.3301, 0.1068], ["O", 0.9476, 0.9841, 0.8951], ["O", 0.4851, 0.0365, 0.3288], ["O", 0.1091, 0.681, 0.9754], ["O", 0.2306, 0.356, 0.0194], ["B", 0.5716, 0.5908, 0.4029], ["O", 0.8193, 0.8472, 0.4232], ["O", 0.9509, 0.4142, 0.4552], ["B", 0.0654, 0.0015, 0.3469], ["O", 0.1008, 0.4599, 0.9354], ["B", 0.0904, 0.4964, 0.6612], ["O", 0.6319, 0.1698, 0.832], ["O", 0.175, 0.0219, 0.3558], ["B", 0.2894, 0.7952, 0.173], ["O", 0.4281, 0.4216, 0.7458], ["O", 0.7815, 0.3687, 0.3561], ["O", 0.4134, 0.7448, 0.5408], ["O", 0.3903, 0.3788, 0.1197], ["N", 0.0981, 0.8866, 0.9822], ["O", 0.1343, 0.0828, 0.9896], ["B", 0.9221, 0.4744, 0.5446], ["O", 0.6314, 0.878, 0.3966], ["B", 0.0938, 0.7909, 0.7164], ["O", 0.1747, 0.0092, 0.5449], ["B", 0.6846, 0.4859, 0.8123], ["B", 0.8949, 0.7226, 0.6944], ["N", 0.2123, 0.7467, 0.1004], ["O", 0.454, 0.3992, 0.3025], ["B", 0.2753, 0.4824, 0.5578], ["B", 0.3213, 0.8059, 0.5425], ["O", 0.0733, 0.2132, 0.1145], ["N", 0.9144, 0.2588, 0.325], ["O", 0.2964, 0.8785, 0.6208], ["O", 0.6589, 0.9864, 0.8748], ["O", 0.359, 0.8715, 0.1358], ["O", 0.4969, 0.0712, 0.1431], ["O", 0.4564, 0.2447, 0.8132], ["O", 0.3181, 0.5845, 0.5573], ["O", 0.428, 0.2712, 0.6269], ["B", 0.2326, 0.0234, 0.4504], ["B", 0.1944, 0.6278, 0.7775], ["O", 0.465, 0.5946, 0.431], ["B", 0.7663, 0.9486, 0.1786], ["B", 0.445, 0.0165, 0.4288], ["B", 0.7335, 0.8648, 0.3591], ["O", 0.2533, 0.2602, 0.1821], ["B", 0.171, 0.9799, 0.9875], ["O", 0.764, 0.5193, 0.8804]]}, "structure_after_r2scan": {"lattice_angstrom": [[12.346, 0.12, -0.066], [0.12, 12.668, -0.075], [-0.066, -0.075, 12.255]], "sites_fractional": [["O", 0.7451, 0.7484, 0.0236], ["O", 0.01, 0.9077, 0.3819], ["B", 0.704, 0.0845, 0.8697], ["O", 0.7746, 0.6445, 0.18], ["O", 0.4557, 0.2724, 0.4403], ["B", 0.1425, 0.2227, 0.2262], ["O", 0.2986, 0.6072, 0.8091], ["B", 0.4535, 0.3219, 0.7326], ["B", 0.796, 0.2756, 0.2941], ["O", 0.3382, 0.0367, 0.4286], ["N", 0.1195, 0.5556, 0.745], ["B", 0.7387, 0.8422, 0.6483], ["B", 0.8672, 0.7917, 0.4961], ["B", 0.9966, 0.1881, 0.3332], ["O", 0.4914, 0.1451, 0.9667], ["O", 0.6521, 0.1403, 0.0739], ["B", 0.0555, 0.1302, 0.0525], ["B", 0.591, 0.9001, 0.5007], ["O", 0.9683, 0.7505, 0.4669], ["B", 0.9014, 0.0736, 0.9339], ["N", 0.8521, 0.631, 0.7323], ["O", 0.6051, 0.4565, 0.8564], ["B", 0.9869, 0.8914, 0.9508], ["O", 0.3369, 0.4003, 0.5172], ["B", 0.5317, 0.1869, 0.8722], ["O", 0.967, 0.5464, 0.8797], ["O", 0.5684, 0.8284, 0.8327], ["N", 0.82, 0.5406, 0.5497], ["O", 0.8077, 0.9178, 0.0843], ["B", 0.7291, 0.6107, 0.2744], ["O", 0.2824, 0.9543, 0.987], ["O", 0.1122, 0.8956, 0.6655], ["O", 0.9885, 0.4755, 0.6257], ["B", 0.7866, 0.5646, 0.6616], ["O", 0.3951, 0.7587, 0.8681], ["O", 0.481, 0.2215, 0.2555], ["B", 0.7504, 0.5689, 0.4609], ["B", 0.1719, 0.4572, 0.0171], ["B", 0.7069, 0.6791, 0.0973], ["B", 0.4014, 0.6397, 0.4968], ["O", 0.7026, 0.5104, 0.7043], ["B", 0.0297, 0.8022, 0.3936], ["O", 0.1983, 0.544, 0.082], ["B", 0.2004, 0.931, 0.6106], ["B", 0.3937, 0.6567, 0.8323], ["O", 0.4872, 0.5981, 0.8286], ["B", 0.871, 0.5721, 0.8328], ["B", 0.8826, 0.3611, 0.3825], ["B", 0.6555, 0.8925, 0.8251], ["O", 0.4629, 0.8923, 0.9821], ["B", 0.7139, 0.1374, 0.1679], ["O", 0.2357, 0.7911, 0.4644], ["B", 0.5086, 0.4928, 0.8121], ["B", 0.559, 0.59, 0.1773], ["B", 0.145, 0.7808, 0.0085], ["O", 0.7386, 0.8587, 0.7588], ["B", 0.8232, 0.8231, 0.0291], ["O", 0.7296, 0.2317, 0.2202], ["O", 0.2951, 0.7651, 0.2826], ["O", 0.7226, 0.8656, 0.246], ["O", 0.188, 0.7337, 0.7208], ["O", 0.108, 0.752, 0.3317], ["O", 0.6411, 0.5825, 0.4774], ["O", 0.7951, 0.594, 0.3626], ["O", 0.9522, 0.1358, 0.0109], ["N", 0.6132, 0.5975, 0.2822], ["B", 0.4327, 0.4375, 0.1977], ["B", 0.181, 0.6447, 0.0535], ["B", 0.3672, 0.9048, 0.037], ["B", 0.4774, 0.827, 0.8943], ["O", 0.9808, 0.082, 0.3423], ["O", 0.7506, 0.0463, 0.2131], ["B", 0.0704, 0.5268, 0.8478], ["B", 0.412, 0.3225, 0.53], ["O", 0.9962, 0.7614, 0.7269], ["O", 0.4711, 0.5295, 0.1568], ["O", 0.603, 0.6427, 0.0906], ["O", 0.1009, 0.227, 0.3283], ["O", 0.6539, 0.8883, 0.5916], ["O", 0.1697, 0.4779, 0.567], ["B", 0.487, 0.1139, 0.2485], ["O", 0.808, 0.1128, 0.8893], ["N", 0.832, 0.7841, 0.606], ["O", 0.5002, 0.9637, 0.5057], ["O", 0.9183, 0.8103, 0.9747], ["B", 0.2145, 0.767, 0.3571], ["B", 0.4637, 0.2979, 0.3331], ["B", 0.5439, 0.1193, 0.0605], ["B", 0.267, 0.3341, 0.1345], ["O", 0.9446, 0.9788, 0.9016], ["O", 0.5017, 0.0499, 0.3356], ["O", 0.1167, 0.6819, 0.9653], ["O", 0.1886, 0.3592, 0.0591], ["B", 0.5698, 0.5924, 0.391], ["O", 0.8079, 0.8377, 0.4142], ["O", 0.9443, 0.4219, 0.4465], ["B", 0.0538, 0.0017, 0.36], ["O", 0.1324, 0.4653, 0.9156], ["B", 0.0939, 0.5041, 0.6441], ["O", 0.633, 0.1624, 0.8354], ["O", 0.1645, 0.0146, 0.3538], ["B", 0.29, 0.792, 0.174], ["O", 0.444, 0.4293, 0.7506], ["O", 0.7732, 0.3722, 0.3491], ["O", 0.4113, 0.7427, 0.5336], ["O", 0.3618, 0.3861, 0.1308], ["N", 0.1013, 0.8819, 0.9784], ["O", 0.1374, 0.0723, 0.0059], ["B", 0.9197, 0.4816, 0.538], ["O", 0.6149, 0.854, 0.4014], ["B", 0.0975, 0.7953, 0.7035], ["O", 0.1835, 0.0155, 0.544], ["B", 0.6964, 0.4987, 0.8162], ["B", 0.8991, 0.7256, 0.6899], ["N", 0.2173, 0.7453, 0.0958], ["O", 0.4618, 0.4008, 0.2988], ["B", 0.2767, 0.4867, 0.5443], ["B", 0.3197, 0.8046, 0.5389], ["O", 0.0743, 0.1855, 0.1461], ["N", 0.9064, 0.2592, 0.3316], ["O", 0.3014, 0.8812, 0.6149], ["O", 0.6646, 0.9845, 0.8824], ["O", 0.3594, 0.8673, 0.1416], ["O", 0.4902, 0.0726, 0.1447], ["O", 0.4661, 0.2558, 0.8181], ["O", 0.3188, 0.586, 0.5426], ["O", 0.4433, 0.2828, 0.629], ["B", 0.2318, 0.0224, 0.4431], ["B", 0.2036, 0.6331, 0.7586], ["O", 0.4624, 0.5999, 0.4144], ["B", 0.7581, 0.9425, 0.1806], ["B", 0.4466, 0.0164, 0.4237], ["B", 0.7153, 0.8531, 0.3568], ["O", 0.2449, 0.26, 0.2104], ["B", 0.1732, 0.9715, 0.9909], ["O", 0.783, 0.5246, 0.8797]]}, "run_times": ["r²SCAN and HSE06 on the channel's crystal in our DFT code (8 atoms): 8 s on 16 vCPUs (Intel Xeon).", "melt, quench and vibrations of the glass with PET-MAD, 6 runs (136 atoms): 3,116 to 3,662 s each on 4 vCPUs (AMD EPYC).", "r²SCAN relaxation of the glass in our DFT code, 6 runs (136 atoms): 267 to 614 s each on 16 vCPUs (AMD EPYC).", "levels of the glass in our DFT code, once with HSE06 and twice with dielectric-dependent PBE0, 6 runs (136 atoms): 263 to 459 s each on 16 vCPUs (AMD EPYC, Intel Xeon).", "melt and quench of the insulator on the channel with PET-MAD, 10 runs (306 atoms): 1,267 to 2,378 s each on 16 vCPUs (AMD EPYC).", "r²SCAN relaxation of the stack in our DFT code, 10 runs (402 atoms): 190 to 589 s each on 16 vCPUs (AMD EPYC, Intel Xeon)."]}